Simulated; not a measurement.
{"series": "OC(O)CFO* → CFC(O)O* + O*, on the clean faces of conductors", "what_changes": "the face", "about": "These values are gathered from the members' own records, and the series may have further members that aren't given here. A pair of members is compared in the methods that have both. The methods disagree on it if two put it in opposite orders, each by more than any stated margin, and it's otherwise too close to tell if one is within that margin. Signs are counted likewise. A percentage is null where the mean size is within the margin. Agreement between methods doesn't show that they're right.", "quantities": [{"quantity": "the reaction's energy, in eV", "methods_and_checks": ["Plane-wave PAW DFT. rev-vdW-DF2 made the structures and vibrations, from starts that learned potentials proposed, and r²SCAN+rVV10, optB88-vdW and RPBE are single points on those structures. optB88-vdW is close kin to rev-vdW-DF2, so their agreement shows little, and RPBE has no dispersion, so it binds large fragments too weakly. A star marks what is adsorbed. Each fragment is alone in its cell on a clean face, where a film that grows is crowded and rough. Energies are electronic, with no zero-point energy unless they say so. Against 9 binding energies of H, O and small molecules on Ru, Rh and Ir, derived from measurements, the mean absolute error was 0.33 eV (29% of the mean size) in rev-vdW-DF2, 0.49 (43%) in r²SCAN+rVV10, 0.33 (29%) in optB88-vdW and 0.29 (25%) in RPBE. In rev-vdW-DF2, all of them were too strong. RPBE's error is mostly that of NH₃ and two alkanes, which it binds too weakly or not at all. In rev-vdW-DF2, 7 differences between them of over 0.2 eV (0.61 on average) were 25% off, and 100% had the right sign. So rev-vdW-DF2 missed our pass mark (0.2 eV and 25%, with differences under 50% off and 85% right in sign). Trends between faces are barely tested. No measured case had a halogen, a precursor or a large ligand, or was on Mo or a compound."], "members": [{"member": "Cu(111)", "rev-vdW-DF2": 1.82, "r²SCAN+rVV10": 1.51, "optB88-vdW": 1.83, "RPBE": 2.39}, {"member": "Ir(100)", "rev-vdW-DF2": -0.41, "r²SCAN+rVV10": -0.57, "optB88-vdW": -0.36, "RPBE": 0.12}], "agreement": {"margin": 0.05, "all methods but RPBE": {"on_each_member's_sign": {"agree": 2, "disagree": 0}, "on_each_pair's_order": {"agree": 1, "disagree": 0}}, "all methods": {"on_each_member's_sign": {"agree": 1, "disagree": 1}, "on_each_pair's_order": {"agree": 1, "disagree": 0}}, "r²SCAN+rVV10 against rev-vdW-DF2": {"on_each_member's_sign": {"agree": 2, "disagree": 0}, "on_each_pair's_order": {"agree": 1, "disagree": 0}, "mean_difference": -0.235, "mean_absolute_difference_as_percent_of_the_mean_size": 21.1, "mean_absolute_difference_in_changes_between_members_as_percent_of_their_mean_size": 6.7}, "optB88-vdW against rev-vdW-DF2": {"on_each_member's_sign": {"agree": 2, "disagree": 0}, "on_each_pair's_order": {"agree": 1, "disagree": 0}, "mean_difference": 0.03, "mean_absolute_difference_as_percent_of_the_mean_size": 2.7, "mean_absolute_difference_in_changes_between_members_as_percent_of_their_mean_size": 1.8}, "RPBE against rev-vdW-DF2": {"on_each_member's_sign": {"agree": 1, "disagree": 1}, "on_each_pair's_order": {"agree": 1, "disagree": 0}, "mean_difference": 0.55, "mean_absolute_difference_as_percent_of_the_mean_size": 49.3, "mean_absolute_difference_in_changes_between_members_as_percent_of_their_mean_size": 1.8}}}, {"quantity": "the barrier, as the rise from the reactants to the highest of them, the top and the products, in eV", "methods_and_checks": ["Plane-wave PAW DFT. rev-vdW-DF2 made the structures and vibrations, from starts that learned potentials proposed, and r²SCAN+rVV10, optB88-vdW and RPBE are single points on those structures. optB88-vdW is close kin to rev-vdW-DF2, so their agreement shows little, and RPBE has no dispersion, so it binds large fragments too weakly. A star marks what is adsorbed. Each fragment is alone in its cell on a clean face, where a film that grows is crowded and rough. Energies are electronic, with no zero-point energy unless they say so. Against 15 barriers of small molecules on Ru, Rh, Ir and NiAl, derived from measurements (three are those of functionals that match molecular beams, one of them RPBE), the mean absolute error was 0.41 eV (46% of the mean size) in rev-vdW-DF2, 0.50 (55%) in r²SCAN+rVV10, 0.35 (39%) in optB88-vdW and 0.16 (18%) in RPBE. On average rev-vdW-DF2 put the 7 from the gas 0.56 eV (77%) too low, the 5 splittings on the surface 0.29 eV (31%) too low and the 3 recombinations 0.28 eV (22%) too high. In rev-vdW-DF2, 29 differences between them of over 0.2 eV (0.87 on average) were 58% off, and 86% had the right sign. So rev-vdW-DF2 missed our pass mark (0.2 eV and 25%, with differences under 50% off and 85% right in sign). RPBE met it. Trends between faces are barely tested. No measured case had a halogen, a precursor or a large ligand, or was on Mo or a silicide."], "members": [{"member": "Cu(111)", "rev-vdW-DF2": 2.39, "r²SCAN+rVV10": 2.15, "optB88-vdW": 2.39, "RPBE": 2.97}, {"member": "Ir(100)", "rev-vdW-DF2": 0.82, "r²SCAN+rVV10": 0.79, "optB88-vdW": 0.83, "RPBE": 1.25}], "agreement": {"margin": 0.05, "all methods but RPBE": {"on_each_member's_sign": {"agree": 2, "disagree": 0}, "on_each_pair's_order": {"agree": 1, "disagree": 0}}, "all methods": {"on_each_member's_sign": {"agree": 2, "disagree": 0}, "on_each_pair's_order": {"agree": 1, "disagree": 0}}, "r²SCAN+rVV10 against rev-vdW-DF2": {"on_each_member's_sign": {"agree": 2, "disagree": 0}, "on_each_pair's_order": {"agree": 1, "disagree": 0}, "mean_difference": -0.135, "mean_absolute_difference_as_percent_of_the_mean_size": 8.4, "mean_absolute_difference_in_changes_between_members_as_percent_of_their_mean_size": 13.4}, "optB88-vdW against rev-vdW-DF2": {"on_each_member's_sign": {"agree": 2, "disagree": 0}, "on_each_pair's_order": {"agree": 1, "disagree": 0}, "mean_difference": 0.005, "mean_absolute_difference_as_percent_of_the_mean_size": 0.3, "mean_absolute_difference_in_changes_between_members_as_percent_of_their_mean_size": 0.6}, "RPBE against rev-vdW-DF2": {"on_each_member's_sign": {"agree": 2, "disagree": 0}, "on_each_pair's_order": {"agree": 1, "disagree": 0}, "mean_difference": 0.505, "mean_absolute_difference_as_percent_of_the_mean_size": 31.5, "mean_absolute_difference_in_changes_between_members_as_percent_of_their_mean_size": 9.6}}}]}